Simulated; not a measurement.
{"step": "Ir(CH2CHCH2)(CO)3* → Ir(CH2CCH2)(CO)3* + H*", "covered_by": "O*, 14 in the cell, or 7.7 a nm²", "face": "Ir(211)", "about": "Part of a network of reactions for the thermal atomic layer deposition of Ir on itself. The slab was cut from the crystal at rev-vdW-DF2's lattice (a = 3.859 Å), and is 8.5 Å thick, with its lowest 50% of atoms held. It has (111) terraces three atoms wide, between (100) steps. In rev-vdW-DF2's tests of this slab with Cl, CO and an adatom, a finer k-mesh than the energies' moved an energy of adsorption by up to 0.008 eV (0.4%), a wider cell (where the site was the same) by 0.009 eV (0.5%), and more held layers by 0.02 eV (1.2%), where the percentages are of those energies' mean size.", "method": "Plane-wave PAW DFT in our DFT code. rev-vdW-DF2 made the structures and vibrations, from starts that learned potentials proposed, and r²SCAN+rVV10, optB88-vdW and RPBE are single points on those structures. optB88-vdW is close kin to rev-vdW-DF2, so their agreement shows little. RPBE has no dispersion, so it binds large fragments too weakly, to the slab and to each other. A star marks what is adsorbed. Energies are electronic, with no zero-point energy unless they say so. PET-MAD ran with D3 dispersion. The slab is Ir120, with its lowest 60 atoms held, in a cell of 1.82 nm² by 25 Å, with a dipole correction. Its k-mesh is 2×2 shifted for structures and 2×2 shifted for energies, which are extrapolated from a Gaussian smearing of 0.2 eV. Each energy had a search for lower electronic states. rev-vdW-DF2's also tested for a magnet, and the other methods have spin only where it found one. In a bond or a structure the slab's atoms are marked (s) and the layer's (l), and z is from the slab's highest atom under the layer alone. Atoms count as bonded within 1.22 times the sum of their covalent radii plus 0.1 Å, and hollows of different stacking aren't told apart. Wavenumbers are with the slab held still, so by the reduced mass the stretch of a bond to one of its atoms is too low, by up to about half where that atom is much the lighter. The layer is held still too, so the stretch of a heavy atom's bond to one of its light atoms can be several times too low. The layer's copies are spectators, and whatever the equation names is added to them. Every structure has that same count, which stay whole on the slab but are arranged anew, and its energy is taken against the layer alone, as its own search arranged it, which needn't be the lowest way. What is added can squeeze the spectators into the rest of a small cell, which can cost more than on a wide face at this coverage. Only a metal atom that is added, bare or in a complex, may bond to spectators, and not if one of its ligands is their like. Any other bond to one counts as another species, and so as another step. Whether such a layer would form, or last at a process's temperature, isn't tested here. Each reactant and product is at its lowest found, in a cell of its own with the whole layer. But Ir(CH2CHCH2)(CO)3* was sought by landing the free molecule, so a lower form may lie behind a barrier. A path may pass through such a form, and the values still count from the given one.", "the_layer_alone_in_rev-vdW-DF2": {"copies_by_their_bonds": {"O to 2 Ir": 10, "O to 3 Ir": 4}}, "search": "The learned potential PET-MAD began 18 scans and 40 guesses with the bonds half made, tried tops in 64 further arrangements of the spectators, and refined the lowest. DFT tried 3 of its lowest paths, and a lower one may exist. Moves between sites, of the spectators too, are taken to be faster than the step.", "known_errors": ["Against 15 barriers of small molecules on Ru, Rh, Ir and NiAl, derived from measurements (three are those of functionals that match molecular beams, one of them RPBE), the mean absolute error was 0.41 eV (46% of the mean size) in rev-vdW-DF2, 0.50 (55%) in r²SCAN+rVV10, 0.35 (39%) in optB88-vdW and 0.16 (18%) in RPBE. On average rev-vdW-DF2 put the 7 from the gas 0.56 eV (77%) too low, the 5 splittings on the surface 0.29 eV (31%) too low and the 3 recombinations 0.28 eV (22%) too high. In rev-vdW-DF2, 29 differences between them of over 0.2 eV (0.87 on average) were 58% off, and 86% had the right sign. So rev-vdW-DF2 missed our pass mark (0.2 eV and 25%, with differences under 50% off and 85% right in sign). RPBE met it. Trends between faces are barely tested. No measured case had a halogen, a precursor or a large ligand, or was on Mo or a silicide.", "In all 26 whole reactions that were checked against tabulated enthalpies (of metal halides, carbonyls and RuO₄), all four methods put the way from the gaseous precursor to the film too far uphill, by a mean 1.6 to 1.9 eV a molecule (47% to 57% of the mean size). Their spread doesn't show this error, and how it's shared among the steps is unknown.", "That check is of clean faces. Among spectators only two values were checked, water's binding among O on Ru and CO's barrier to burning among O on Rh (with 0.44 of a layer, against the measured 0.5), and the mean absolute error was 0.18 eV (20% of the mean size) in rev-vdW-DF2, 0.33 (37%) in r²SCAN+rVV10, 0.18 (21%) in optB88-vdW and 0.27 (30%) in RPBE. These are too few for a pass.", "A lower arrangement may exist. A fragment that is no step's reactant has seldom had such a start.", "Of 161 random states and tops on covered faces, a search twice as long from another seed found one lower by over 0.1 eV for 29 (18%), by 1.12 eV at most, and only a higher one for 25. It found one for 1 of the 2 that had none.", "In 14 random cases with no spin in the narrower cells, VASP's r²SCAN+rVV10 gave the saddles' heights over their two ends within 0.008 eV of this program's on average (1.0% of their mean size), and 0.04 eV at worst."], "outcome": "The top is a saddle that was converged on DFT's forces, with a negative curvature along its mode. DFT relaxations from its two sides gave the structures before and after it. Those could stop at 0.05 eV/Å, so either may be a shelf and no true minimum.", "top_above_the_reactants_eV": {"covered": {"rev-vdW-DF2": 0.78, "r²SCAN+rVV10": 0.66, "optB88-vdW": 0.92, "RPBE": 1.03, "range": "0.37 eV, 44% of their mean size (0.26 eV without RPBE)"}, "clean": {"rev-vdW-DF2": 0.62, "r²SCAN+rVV10": 0.58, "optB88-vdW": 0.64, "RPBE": 0.53}}, "top_above_the_free_molecule_eV": {"covered": {"rev-vdW-DF2": -1.47, "r²SCAN+rVV10": -2.33, "optB88-vdW": -1.29, "RPBE": 1.56, "range": "3.89 eV, 234% of their mean size (1.04 eV without RPBE)", "signs": "differ, but only by RPBE's"}, "clean": {"rev-vdW-DF2": -3.94, "r²SCAN+rVV10": -4.69, "optB88-vdW": -3.78, "RPBE": -1.67}}, "rise_of_the_top_from_the_clean_face_eV": {"rev-vdW-DF2": 2.47, "r²SCAN+rVV10": 2.37, "optB88-vdW": 2.49, "RPBE": 3.24, "range": "0.87 eV, 33% of their mean size (0.12 eV without RPBE)", "signs": "agree"}, "entrance": "PET-MAD pressed the molecule through the layer onto the slab and lifted it off in several ways, and DFT relaxed only the highest point of the lowest one or two, with the height of its centre held and springs that keep its bonds from stretching far, which can raise it. A point whose layer then moved by over 0.8 Å is passed over, so the easiest way in may be lower. It lay 4.1 Å from the slab, and at -0.36 eV against the free molecule in rev-vdW-DF2. So no clear barrier over the gas was seen, but the potential may hide one further in. The layer moved by up to 0.4 Å in that relaxation, so a point further in may lie higher.", "rates": {"about": "By transition-state theory, at kT/h over the highest in free energy of the top and the two sides, with no tunnelling, diffusion or count of equivalent paths. Where two fragments meet, a constant is per site, and is to be multiplied by both coverages. The adsorbate's atoms vibrate harmonically on a rigid slab, with imaginary modes and those under 50 cm⁻¹ raised to that, which understates the entropy of what is loosely bound. They leave out the layer's own vibrations and the entropy of its arrangements. The products apart have no energy here, so no rise to them is counted.", "°C": [200, 300, 400], "forward": {"rev-vdW-DF2_zero_point_change_to_the_top_eV": -0.12, "rev-vdW-DF2_prefactor_over_the_top_at_300_°C_per_s": "4.1e+12", "log10_rate_constant_per_s": {"rev-vdW-DF2": [5.5, 6.8, 7.7], "r²SCAN+rVV10": [6.8, 7.8, 8.6], "optB88-vdW": [4.0, 5.6, 6.7], "RPBE": [2.8, 4.6, 5.8], "range": [4.0, 3.2, 2.8], "range_without_RPBE": [2.8, 2.2, 1.9]}}, "from_the_gas": {"about": "Of an ideal gas that is trapped at every collision, and then either leaves or takes this step, on 15 sites a nm². It assumes a free way to where the path begins, which may be a ready hole in the layer, so the real chance may be orders of magnitude lower.", "collisions_per_site_and_s_at_10_Pa": [4500.0, 4100.0, 3800.0], "log10_chance_per_collision_if_the_way_in_is_free": {"rev-vdW-DF2": [0.0, 0.0, 0.0], "r²SCAN+rVV10": [0.0, 0.0, 0.0], "optB88-vdW": [0.0, 0.0, 0.0], "RPBE": [-23.9, -21.0, -18.9], "range": [23.9, 21.0, 18.9], "range_without_RPBE": [0.0, 0.0, 0.0]}}}, "in_rev-vdW-DF2": {"apart": {"Ir(CH2CHCH2)(CO)3*": "Ir to 4 Ir; C to 1 Ir (×4)"}, "along_the_path": {"before": {"eV_against_the_top_on_the_structures_mesh": -0.44, "parting_C5–H6_Å": 1.1, "bonded": "Ir to 4 Ir; C to 1 Ir (×4)"}, "top": {"eV_against_the_top_on_the_structures_mesh": 0.0, "parting_C5–H6_Å": 1.53, "bonded": "Ir to 4 Ir; C to 1 Ir (×3); C to 2 Ir; H to 1 Ir"}, "after": {"eV_against_the_top_on_the_structures_mesh": -0.54, "parting_C5–H6_Å": 3.34, "bonded": "Ir to 4 Ir; C to 1 Ir (×3); C to 2 Ir; H to 2 Ir"}}, "at_the_top": {"bonds_to_the_slab_Å": {"Ir1–Ir(s)": [2.76, 2.84, 2.86, 2.9], "C2–Ir(s)": [2.16], "C5–Ir(s)": [2.13, 2.15], "H6–Ir(s)": [1.65], "C10–Ir(s)": [1.96], "C14–Ir(s)": [2.04]}, "own_bonds_Å": {"C2–C5": 1.44, "Ir1–C7": 2.2, "C5–C7": 1.47, "Ir1–C10": 2.16, "C10–O11": 1.18, "Ir1–C12": 1.87, "C12–O13": 1.15, "Ir1–C14": 2.06, "C14–O15": 1.18}, "bader_charge_e": -0.02, "bader_charges_e": {"Ir1": 0.47, "C2": -0.1, "C5": -0.2, "C7": -0.07, "C10": 0.85, "O11": -1.05, "C12": 1.01, "O13": -1.07, "C14": 0.84, "O15": -1.05}, "work_function_eV": {"the_layer_alone": 6.82, "with_it": 6.18}, "wavenumbers_cm-1": "758i 48 59 79 84 104 108 116 197 236 244 287 308 324 365 389 391 417 422 460 470 486 494 508 557 587 772 807 825 928 951 1023 1101 1154 1293 1430 1441 1820 1829 1936 2027 2995 3029 3075 3111", "to_the_nearest_spectators_Å": ["H6–O(l) 2.30", "H3–O(l) 2.40", "O15–O(l) 2.90"], "structure_Å": "Ir1 0.00 0.00 1.10; C2 -3.35 -0.29 1.95; H3 -4.44 -0.33 1.92; H4 -2.89 -0.95 2.70; C5 -2.66 0.92 1.59; H6 -3.88 1.83 1.48; C7 -1.38 1.33 2.18; H8 -1.31 1.18 3.27; H9 -1.08 2.35 1.93; C10 1.79 -1.20 1.23; O11 2.26 -1.74 2.17; C12 -0.30 -0.95 2.68; O13 -0.48 -1.57 3.64; C14 1.18 1.67 1.36; O15 1.48 2.30 2.31; Ir(s) -0.43 0.05 -1.62; Ir(s) 1.43 1.81 -0.66; Ir(s) 1.99 -0.93 -0.70; Ir(s) -2.57 -0.47 -0.06; Ir(s) -3.24 2.22 0.01; O(l) -2.74 3.79 1.09; O(l) -5.88 -1.02 0.13; O(l) 4.17 2.39 1.23"}}, "notes": ["In RPBE the reactant lies above the free molecule at this structure, so barriers and rates from that state mean little there."], "doubts": ["Some of these results are doubtful; see the notes after them."], "notes_on_the_results": {"doubts": ["In rev-vdW-DF2 1 of 6 starts of Ir(CH2CHCH2)(CO)3* didn't stay as they were. The lowest of those became Ir(CH2CHCH2)(CO)2* + CO*, 1.41 eV below the given state, which may be short-lived.", "On PET-MAD 10 of 56 starts of Ir(CH2CHCH2)(CO)3* broke up, so it may split where it reaches the slab, as most of those starts put it in a ready hole in the layer. Its state is only the lowest that stayed whole.", "In rev-vdW-DF2 2 of 6 starts of Ir(CH2CHCH2)(CO)3* on the clean face didn't stay as they were. The lowest of those became Ir(CH2CHCH2)(CO)* + 2 CO*, 1.50 eV below the given state, which may be short-lived.", "On PET-MAD 45 of 112 starts of Ir(CH2CHCH2)(CO)3* on the clean face broke up, so it may split as it lands. Its state is only the lowest that stayed whole."]}, "run_times": ["a search for a fragment's layers with the learned potential PET-MAD (158 atoms): 4,424 s on 16 vCPUs (AMD EPYC).", "anneals by molecular dynamics, and relaxations with a learned potential, and not DFT (134 atoms): 85 s on one shared H100.", "relaxations with a learned potential, and not DFT (134 atoms): 1 s on one shared H100.", "rev-vdW-DF2 relaxation of a slab in our DFT code, 4 runs (134 atoms): 183 to 268 s each on 16 vCPUs (AMD EPYC, Intel Xeon).", "rev-vdW-DF2 single point on a slab in our DFT code, with a search for lower electronic states, 3 runs (134 to 149 atoms): 117 to 660 s each on 16 vCPUs (AMD EPYC).", "a search for a fragment's poses with the learned potential PET-MAD (135 atoms): 3,996 s on 16 vCPUs (Intel Xeon).", "a search for a step's saddles with the learned potential PET-MAD, 2 runs (135 to 149 atoms): 2,088 to 3,993 s each on 16 vCPUs (AMD EPYC, Intel Xeon).", "a search for a fragment's poses among spectators with the learned potential PET-MAD (149 atoms): 1,717 s on 16 vCPUs (Intel Xeon).", "rev-vdW-DF2 search for a saddle and its ends in our DFT code, with the learned potential PET-MAD choosing the steps (149 atoms): 5,593 s on 16 vCPUs (AMD EPYC).", "r²SCAN+rVV10 single point on a slab in our DFT code, with a search for lower electronic states, 2 runs (134 to 149 atoms): 264 to 521 s each on 16 vCPUs (AMD EPYC, Intel Xeon).", "optB88-vdW single point on a slab in our DFT code, with a search for lower electronic states, 2 runs (134 to 149 atoms): 113 to 153 s each on 16 vCPUs (AMD EPYC, Intel Xeon).", "RPBE single point on a slab in our DFT code, with a search for lower electronic states, 2 runs (134 to 149 atoms): 108 to 170 s each on 16 vCPUs (Intel Xeon).", "rev-vdW-DF2 force constants of an adsorbate by finite differences in our DFT code, 3 runs (149 atoms): 1,225 to 1,661 s each on 16 vCPUs (AMD EPYC)."]}